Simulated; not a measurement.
{"property": "binding of a point defect to a dislocation", "host": "BAs", "host_structure": "zinc-blende", "dislocation": "30° Shockley partial", "burgers_vector": "1/6⟨112⟩, 1.95 Å long", "line": "⟨110⟩", "glide_plane": "{111}", "core": "As core", "form": "glide set, with its core atoms paired along the line", "defect": "In in place of As", "series": ["Substitutes for As, and its vacancy, at the 30° Shockley partial (As core) in BAs, by defect", "In in place of As at the dislocations of BAs, by dislocation"], "definition": "The defect's energy in the perfect crystal less that at its best place found at the core, each over the same cell without it, so that a positive value means attraction. The defect is defined by the atoms added and removed, and may take any shape. The main value has the Fermi level at the middle of each method's own gap, and on each side the charge that HSE06 makes stable there, among those found. The cores' own bands keep their filling. The guest has left its site and is bonded to As, as when it changes places with a neighbour, both at the core and in the perfect crystal. No start had the guest and that neighbour far apart, which may be lower still.", "cell": "A periodic cell of 576 atoms, 13.5 Å long along the line, has two straight dislocations of opposite sign, joined by a ribbon of intrinsic stacking fault. Each lies 16 Å from the nearest other, and the cell was strained to cancel its mean stress, except along the line. The two cores are chemically unlike, and can carry opposite charges, which shifts each one's electrostatic potential. One dislocation takes the defect.", "method": "Plane-wave PAW DFT in our DFT code, at 0 K, with no vibrations or spin–orbit coupling. Every run has a cutoff of 330 eV (the middle of its fade, and below the program's default for many elements), with our DFT code's larger frozen core for As, and Gaussian smearing of 0.01 eV. r²SCAN relaxed the structures, at its own lattice. The values in HSE06 and a dielectric-dependent r²SCAN hybrid (10.7% exact exchange, which is 1/ε∞ in r²SCAN) are single points on those. Each supercell's energy follows our DFT code's search for lower electronic states, magnetic ones included. The reference is a perfect supercell of 576 atoms with the same length along the line. Forces are under 0.02 eV/Å, at the k-point (¼, ¼, ¼). Charged cells have Kumagai and Oba's correction, with r²SCAN's static permittivity (a mean of 9.4), and the two cells are aligned by the potential at the atoms farthest from the cores. A charge counts only where our own test finds its carriers bound to the defect, and not spread through the cell or along a core. A carrier that only a hybrid's own relaxation would trap is missed.", "search": "At the core the learned potential PET-MAD made 62 relaxations, from unlike sites and from random leaps. At each charge of the main search another learned potential relaxed 41 starts. DFT relaxed 38 structures: the lowest of those and some sites picked for their strain or bonding, and at other charges its own lowest and some with a bond opened, and some in which the guest had changed places with a neighbour, on selected bonds only. The perfect crystal was searched likewise, with 11 in DFT, some from such a change of places.", "known_errors": "This kind of calculation missed its small check against measurements. In Si, r²SCAN binds neutral O 44% and neutral B 90% more strongly than measured, and neutral Au 53% more weakly, though measurements average over sites. A weaker check of sites, mostly against images of nitride alloys, passed with 9 of 10: in eight cases in GaN, AlN and diamond (four from one experiment) r²SCAN puts the solute on the observed side of the core, as its size alone would, and in GaN it picks the dislocation that gathers more Al, but not the one that gathers more Mg. Binding energies in other hosts, and the charge levels, are unchecked. In 15 repeats, a cell with 1.8 times the atoms changed r²SCAN's binding by 0.025 eV (3%) on average, and by up to 0.08 eV (20%) for a charged dopant in GaAs. In 5, a longer line changed it by 0.016 eV (1%) on average. In 29 random cases, two searches from different seeds, one twice as wide and neither with exchanges of atoms, gave main values within 0.05 eV in 25. For a vacancy and an interstitial in SiC they differed by 0.6 and 0.7 eV (19 and 66%). In 6 cases the energy at some charge differed by over 0.1 eV, so the other charges and the levels are less sure. On 67 bindings in 14 semiconductors, r²SCAN in VASP differed by 0.024 eV (2%) on average, and at most by 0.18 eV (43%), for Cu in InP. That leaves out five in which VASP ended in another spin state, and those in which it gave no value. In 58 tests of r²SCAN, PBEsol and RPBE on small cells, these settings gave forces within 0.5% of those at 600 eV with the default cores.", "doubts": ["A charged defect's binding here includes the electrostatic potential of a charged line, which depends on the distance to the other core, and in a real crystal on its screening.", "Some of these results are doubtful; see the notes after them."], "charge": {"at_the_core": -2, "in_the_perfect_crystal": -1}, "binding_energy_eV": {"r²SCAN": 1.84, "HSE06": 1.88, "dielectric-dependent r²SCAN hybrid": 1.9}, "agreement": "All find attraction. They span 0.06 eV, or 3% of their mean size.", "by_charge": {"+2": {"r²SCAN at the core": "leaves holes in a band", "r²SCAN in the perfect crystal": "leaves holes in a band"}, "+1": {"r²SCAN at the core": "leaves holes in a band", "r²SCAN in the perfect crystal": "4 B at 2.27–2.28 Å, 3.0 μB, and metastable, as freeing carriers to a band gains 0.40 eV"}, "0": {"r²SCAN at the core": "1 B + 3 As at 2.23–2.57 Å, 0.0 μB", "r²SCAN in the perfect crystal": "1 B + 3 As at 2.24–2.49 Å, 0.0 μB", "binding_eV": {"r²SCAN": 1.43, "HSE06": 1.36}}, "−1": {"r²SCAN at the core": "1 B + 3 As at 2.22–2.56 Å, 1.0 μB", "r²SCAN in the perfect crystal": "1 B + 3 As at 2.19–2.49 Å, 1.0 μB", "binding_eV": {"r²SCAN": 1.74, "HSE06": 1.8}}, "−2": {"r²SCAN at the core": "1 B + 3 As at 2.17–2.58 Å, 0.0 μB", "r²SCAN in the perfect crystal": "1 B + 3 As at 2.13–2.49 Å, 0.0 μB", "binding_eV": {"r²SCAN": 2.25, "HSE06": 2.34}}}, "charge_levels": {"about": "Transitions between the charges that count, in eV above the perfect crystal's valence edge, so with no shallow, hydrogen-like ones. HSE06 has only the charges that r²SCAN makes stable, or nearly so, in or near its gap, at the core or in the crystal. The core's are given only within the window in which the clean core stays neutral, as judged by the clean array's bands and by opening a bond to trap two carriers.", "r²SCAN": {"crystal's_gap": 1.4, "in_the_perfect_crystal": {"0/−1": 0.49, "−1/−2": 1.11}, "window": [0.11, 0.7], "at_the_core": {"0/−1": 0.18, "−1/−2": 0.6}, "binding_eV_with_the_Fermi_level_at_the_window's_ends": [1.43, 1.84]}, "HSE06": {"crystal's_gap": 1.84, "in_the_perfect_crystal": {"0/−1": 0.72, "−1/−2": 1.38}, "window": [0.12, 1.16], "at_the_core": {"0/−1": 0.27, "−1/−2": 0.84}, "binding_eV_with_the_Fermi_level_at_the_window's_ends": [1.36, 2.12]}}, "structures_in_r²SCAN": {"about": "Of the main states. Atoms are given in Å from the guest, with z along the line, and at the core y normal to {111}. The crystal's nearest neighbours are 2.07 Å apart. A Löwdin charge depends on its basis, and suits only a comparison of the two places.", "clean_core": {"period_ang": 6.77, "in_6.77_ang_of_line": {"rings_of_3_4_5_or_7_atoms": {"5": 3}, "atoms_without_their_four_usual_neighbours": {"As bonded to 1 As and 3 B": 2}}, "shortest_and_longest_bonds_ang": {"B–As": [2.01, 2.19], "As–As": [2.6, 2.6]}, "least_and_greatest_bond_angle_deg": [93, 125]}, "at_the_core": {"ang_from_the_core's_middle": 1.3, "side": "level with its middle", "clean_site's_Voronoi_volume_percent_over_the_crystal's": 12.8, "clean_site's_neighbours": {"As": 1, "B": 3}, "electron's_potential_energy_at_the_clean_site_over_the_far_atoms'_eV": -0.55, "nearest_atoms": "1 B + 3 As at 2.17–2.58 Å", "ang_off_its_site": 1.65, "host_atoms_that_moved_over_0.3_bonds": 1, "Lowdin_charge_e": 0.22, "moment_added_to_the_cell_muB": 0.0, "charge_correction_eV": 0.35, "shape": "The guest has left its site and is bonded to As, as when it changes places with a neighbour. The clean site is the one that it has left.", "atoms": ["In 0.00 0.00 0.00", "B 1.63 -0.98 -1.04", "As -0.24 2.47 0.35", "As -1.64 -0.62 1.79", "As -1.65 -0.64 -1.87", "B 1.32 -2.60 -0.54", "B 2.99 -0.02 -0.78", "As -0.66 -3.33 -0.29", "B -0.57 0.10 -3.43", "B -1.66 -2.68 1.49", "B 1.78 2.95 0.58", "B -0.66 0.15 3.43", "B -1.27 2.96 -1.41", "As 1.25 -0.78 -3.20", "As 1.16 -0.73 3.37", "As 2.78 2.12 -1.02"]}, "in_the_perfect_crystal": {"nearest_atoms": "1 B + 3 As at 2.19–2.49 Å", "ang_off_its_site": 1.64, "host_atoms_that_moved_over_0.3_bonds": 1, "Lowdin_charge_e": 0.38, "moment_added_to_the_cell_muB": 1.0, "guest's_Hirshfeld_moment_muB": 0.16, "charge_correction_eV": 0.09, "shape": "The guest has left its site and is bonded to As, as when it changes places with a neighbour.", "atoms": ["In 0.00 0.00 0.00", "B 0.01 2.19 0.00", "As 1.10 -1.18 1.89", "As 1.10 -1.18 -1.89", "As -2.19 -1.18 0.00", "B -0.87 2.33 1.52", "B -0.87 2.33 -1.52", "B 1.76 2.33 0.00", "B 0.02 -0.43 3.45", "B 0.02 -0.43 -3.45", "B -3.00 -0.43 1.72", "B -3.00 -0.43 -1.72", "B 3.00 -0.43 1.74", "B 3.00 -0.43 -1.74", "As -2.89 1.65 1.66", "As -2.88 1.65 -1.66", "As 0.01 1.65 3.34", "As 0.01 1.65 -3.34", "As 2.89 1.65 1.67", "As 2.89 1.65 -1.67"]}}, "notes_on_the_results": {"doubts": ["In r²SCAN the clean cell would itself take up charge at that Fermi level, so the neutral line isn't the true reference there."]}, "run_times": ["r²SCAN relaxation of the host alone in the dipole's cell, with a search for lower electronic states, in our DFT code (576 atoms): 33 s on one H100.", "a search of a defect's sites and shapes, with the learned potential PET-MAD, 2 runs (576 atoms): 210 to 412 s each on 16 vCPUs (AMD EPYC 9755).", "r²SCAN relaxation of the defect in the dipole's cell, with a search for lower electronic states, in our DFT code, 38 runs (576 atoms): 22 to 139 s each on one H100.", "relaxations with a learned potential, and not DFT, 10 runs (576 atoms): 4 to 10 s each on one shared H100.", "r²SCAN relaxation of the host after the guest has left, in the dipole's cell, with a search for lower electronic states, in our DFT code, 3 runs (576 atoms): 21 s each on one H100.", "HSE06 single point of the defect in the dipole's cell, with a search for lower electronic states, in our DFT code, 3 runs (576 atoms): 35 to 44 s each on one H100.", "HSE06 single point of the host alone in the dipole's cell, with a search for lower electronic states, in our DFT code (576 atoms): 39 s on one H100.", "r²SCAN relaxation of carriers that the clean core traps, in the dipole's cell, with a search for lower electronic states, in our DFT code, 2 runs (576 atoms): 25 to 28 s each on one H100.", "HSE06 single point of carriers that the clean core traps, in the dipole's cell, with a search for lower electronic states, in our DFT code (576 atoms): 38 s on one H100.", "dielectric-dependent r²SCAN hybrid single point of the defect in the dipole's cell, with a search for lower electronic states, in our DFT code (576 atoms): 50 s on one H100.", "dielectric-dependent r²SCAN hybrid single point of the host alone in the dipole's cell, with a search for lower electronic states, in our DFT code (576 atoms): 48 s on one H100.", "r²SCAN relaxation of the host alone in the perfect supercell, with a search for lower electronic states, in our DFT code (576 atoms): 20 s on one H100.", "r²SCAN relaxation of the defect in the perfect supercell, with a search for lower electronic states, in our DFT code, 11 runs (576 atoms): 21 to 209 s each on one H100.", "HSE06 single point of the defect in the perfect supercell, with a search for lower electronic states, in our DFT code, 4 runs (576 atoms): 34 to 95 s each on one H100.", "HSE06 single point of the host alone in the perfect supercell, with a search for lower electronic states, in our DFT code (576 atoms): 38 s on one H100.", "dielectric-dependent r²SCAN hybrid single point of the defect in the perfect supercell, with a search for lower electronic states, in our DFT code (576 atoms): 48 s on one H100.", "dielectric-dependent r²SCAN hybrid single point of the host alone in the perfect supercell, with a search for lower electronic states, in our DFT code (576 atoms): 47 s on one H100."]}